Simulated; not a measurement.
{"title": "Ligand's decomposition on a metal, on bare Ru(0001): first NMe₂ is adsorbed alone; and in this step it breaks at its N–C bond", "sort": "ligand's decomposition on a metal", "process": "Steps of this sort occur in chemical vapour and atomic layer deposition. These molecules and this surface are one of many combinations that were calculated for comparison, and need not be a working process.", "equation": "NMe₂* → NMe* + CH₃*", "notation": "A star marks what is bound to the surface.", "surface": "bare Ru(0001), carrying the product of HNMe₂ → NMe₂* + H", "molecules": ["HNMe₂, dimethylamine"], "series": [{"series": "on several surfaces: first NMe₂ is adsorbed alone; and in this step it breaks at its N–C bond", "what_changes": "the surface", "here": "bare Ru(0001)"}], "method": {"slab": "The slab was cut from the bulk crystal, with 4 atomic layers. The lowest 2 are held at the bulk's places. The cell has r²SCAN+rVV10's own lattice constants. For this record DFT relaxed all but the 32 held atoms of the slab's 73 (Ru₆₄C₂H₆N), in a periodic cell of 10.79 by 10.79 Å at 120° (1.01 nm²) that is 22.5 Å high.", "dft": "Plane-wave PAW DFT in our DFT code, with a cutoff of 510 eV (around which the plane waves fade out), a 3×3 mesh of k-points shifted from Γ by 0.5 and 0.5 of a step, Gaussian smearing of 0.2 eV and a dipole correction. Structures were converged on r²SCAN+rVV10's own forces, to 0.03 eV/Å unless a doubt says otherwise, by our optimiser, in which a learned potential only chooses the next point. Each energy is then a single point with a search for lower electronic states, magnetic ones included. The values in rev-vdW-DF2 and RPBE are such single points on r²SCAN+rVV10's structures, and not those methods' own minima or saddles. RPBE has no dispersion term, so can put a state that dispersion binds, as it does a large adsorbed molecule, far too high.", "search": "Paths were searched with the potential PET-MAD (PET-MAD-S 1.6, learned from r²SCAN without spin), with D3(BJ) added. From 6 choices of reacting atoms it relaxed 224 poses with the bonds half made, tried to climb from 35 of them to saddles, and drove the bonds from 20 other starts, and found 43 paths, repeats included. The choices were of these sorts: with the ligand's C brought to a Ru atom bonded to nine Ru; with the ligand's C brought to a Ru atom bonded to one N and nine Ru. A second learned potential made 156 further searches for saddles. The path that is given began as the second potential's proposal. 7 of the lowest paths were then tried in DFT. The record gives one that runs downhill from the gas if there is one, and otherwise the lowest, preferring those without side reactions. Each saddle has a negative curvature in DFT, and was followed down on both sides. A lower path, or another reaction altogether, may exist.", "zero_point_terms": "They are harmonic, from the vibrations of 11 atoms at and around the reacting bonds, with all the others held. Each is for r²SCAN+rVV10's own states, and needn't suit a method whose value is between others.", "warnings": "The optimiser's points go through the program's interface for dynamics, which can warn of a trajectory's energy whenever the search jumps to an unrelated structure. A real change of electronic state at a given structure shows against its single point, and is then listed as a doubt."}, "known_errors": ["This sort of step hasn't been checked against measurements. Where 17 of our saddles' energies from the gas were set against experiments, mostly for small molecules on silicon and metals, r²SCAN+rVV10 was off by 0.38 eV on average (70% of their mean size), and too low in 16. On the same structures the error was 0.30 eV (55%) in rev-vdW-DF2, 0.28 eV (51%) in RPBE.", "In 97 random steps of this kind, searched with one potential, a second search with twice the tries found a path more than 0.1 eV lower, or one with no barrier, in 16, where barriers averaged 0.9 eV. Three slower ones hadn't ended, and neither search can find a mechanism that wasn't among its routes.", "On our structures, mostly of non-metals, VASP's single points repeated 133 of r²SCAN+rVV10's barriers to 0.008 eV on average (1% of their mean size), and 159 reaction energies to 0.012 eV (1%). A finer k-mesh moved such values by under 0.01 eV on average (under 1%), and by 0.17 eV at most.", "Energies are electronic ones, extrapolated to no smearing, with no zero-point, thermal or entropy terms and no spin–orbit coupling. They hold for this slab and coverage, and the slab's size wasn't varied for this case."], "reacting_bonds": {"site_and_mechanism": "with the ligand's C brought to a Ru atom bonded to one N and nine Ru", "bonds_to_break": ["N66–C67"], "pairs_that_the_search_drew_together": ["C67–Ru55"], "bonds_free_to_break_or_stay": ["N66–Ru54", "N66–Ru55"]}, "outcome": "One saddle was found on the path.", "values": [{"quantity": "barrier", "definition": "The energy of the saddle less that of the surface before the step.", "eV": {"r²SCAN+rVV10": 1.5, "rev-vdW-DF2": 1.41, "RPBE": 1.43}, "agreement": "The slab's 2 methods with dispersion span 0.09 eV, or 6% of r²SCAN+rVV10's value.", "zero_point_term_to_add_eV": {"r²SCAN+rVV10": -0.08}}, {"quantity": "reverse barrier", "definition": "The energy of the saddle less that of the path's end.", "eV": {"r²SCAN+rVV10": 2.51, "rev-vdW-DF2": 2.31, "RPBE": 2.22}, "agreement": "The slab's 2 methods with dispersion span 0.20 eV, or 8% of r²SCAN+rVV10's value.", "zero_point_term_to_add_eV": {"r²SCAN+rVV10": 0.02}}, {"quantity": "reaction energy", "definition": "The energy of the path's end less that of the surface before the step. It's negative where the step releases energy. The product is the minimum in which this path ends, and may not be the lowest.", "eV": {"r²SCAN+rVV10": -1.01, "rev-vdW-DF2": -0.9, "RPBE": -0.79}, "agreement": "The slab's 2 methods with dispersion agree on the sign, and span 0.11 eV, or 11% of r²SCAN+rVV10's value. RPBE, without dispersion, has the same sign as r²SCAN+rVV10.", "zero_point_term_to_add_eV": {"r²SCAN+rVV10": -0.1}}, {"quantity": "reaction energy to the lowest product found", "definition": "The same equation's energy, to the lowest product of a separate search over sites and conformers, which a learned potential proposed and DFT relaxed. No path to that product was calculated. This case's series take this value. Its route or site, before it relaxed: with the ligand's C brought to a Ru atom bonded to nine Ru. In it N66 is bonded to C65, Ru50, Ru55 and Ru54; C67 is bonded to H72, H71, H73, Ru64, Ru59 and Ru60.", "eV": {"r²SCAN+rVV10": -1.09, "rev-vdW-DF2": -1.0, "RPBE": -0.92}, "agreement": "The slab's 2 methods with dispersion agree on the sign, and span 0.09 eV, or 8% of r²SCAN+rVV10's value. RPBE, without dispersion, has the same sign as r²SCAN+rVV10."}], "rate_constants": {"about": "log₁₀ of rates in s⁻¹ over one saddle at one site, by harmonic transition-state theory. Each takes its method's energies, and r²SCAN+rVV10's quantum vibrations of the atoms that the zero-point terms cover, with those under 50 cm⁻¹ raised to that. The spread is that of the methods with dispersion. It isn't the whole error, since tunnelling, other paths, anharmonic motion and the other atoms' entropy are left out. None is given where a barrier is too low for the theory, or from a molecule that the method binds by under 3kT. They haven't been checked against measurements, and aren't rates of growth or etching.", "tables": [{"of": "From the surface before the step over the saddle.", "rates": [{"celsius": 100, "log10_per_second": {"r²SCAN+rVV10": -6.4, "rev-vdW-DF2": -5.3, "RPBE": -5.5}, "spread_in_decades": 1.1}, {"celsius": 200, "log10_per_second": {"r²SCAN+rVV10": -2.3, "rev-vdW-DF2": -1.4, "RPBE": -1.5}, "spread_in_decades": 0.9}, {"celsius": 300, "log10_per_second": {"r²SCAN+rVV10": 0.4, "rev-vdW-DF2": 1.2, "RPBE": 1.1}, "spread_in_decades": 0.8}, {"celsius": 400, "log10_per_second": {"r²SCAN+rVV10": 2.4, "rev-vdW-DF2": 3.0, "RPBE": 2.9}, "spread_in_decades": 0.6}]}, {"of": "Backwards from the path's end over the saddle.", "rates": [{"celsius": 100, "log10_per_second": {"r²SCAN+rVV10": -20.9, "rev-vdW-DF2": -18.3, "RPBE": -17.1}, "spread_in_decades": 2.6}, {"celsius": 200, "log10_per_second": {"r²SCAN+rVV10": -13.6, "rev-vdW-DF2": -11.6, "RPBE": -10.6}, "spread_in_decades": 2.0}, {"celsius": 300, "log10_per_second": {"r²SCAN+rVV10": -8.9, "rev-vdW-DF2": -7.2, "RPBE": -6.4}, "spread_in_decades": 1.7}, {"celsius": 400, "log10_per_second": {"r²SCAN+rVV10": -5.5, "rev-vdW-DF2": -4.1, "RPBE": -3.4}, "spread_in_decades": 1.4}]}]}, "states": {"about": "All of these are r²SCAN+rVV10's, unless a key names another method. An atom's number is its place in the cell, and a bonded neighbour is any atom within about 1.3 times the sum of the covalent radii, which at a saddle can be a mere contact. Energies count from the surface before the step, with any arriving gas far away. An imaginary wavenumber is from DFT's curvature along a direction that the optimiser's model gave, so its size is a lower limit. A d band's centre is taken from 10 eV below the Fermi level to 5 eV above. The dipole is the whole cell's, and is positive where its positive end is on top.", "in_order": [{"state": "the surface before the step", "is": "a minimum", "energy_eV": 0.0, "lengths_Å": {"N66–C67": 1.46, "C67–Ru55": 3.11, "N66–Ru54": 2.13, "N66–Ru55": 2.13}, "bonded_neighbours_Å": {"Ru54": "N66 2.13, 9 Ru at 2.60 to 2.75", "Ru55": "N66 2.13, 9 Ru at 2.60 to 2.75", "N66": "C65 1.46, C67 1.46, Ru54 2.13, Ru55 2.13", "C67": "H72 1.10, H73 1.10, H71 1.11, N66 1.46"}, "bader_charges_e": {"Ru54": 0.14, "Ru55": 0.14, "N66": -1.05, "C67": 0.36}, "work_function_eV": 4.29, "d_band_centres_from_the_fermi_level_eV": {"Ru54": -1.67, "Ru55": -1.68}, "dipole_e_Å": 0.49}, {"state": "the path's start", "is": "a minimum", "energy_eV": 0.0, "lengths_Å": {"N66–C67": 1.46, "C67–Ru55": 2.88, "N66–Ru54": 2.13, "N66–Ru55": 2.96}, "other_bonds_since_the_reactants": "Ru50–N66 formed"}, {"state": "the saddle", "is": "a saddle", "energy_eV": 1.5, "lengths_Å": {"N66–C67": 1.96, "C67–Ru55": 2.32, "N66–Ru54": 2.05, "N66–Ru55": 2.27}, "imaginary_wavenumber_per_cm": 622, "bonded_neighbours_Å": {"Ru54": "N66 2.05, 9 Ru at 2.61 to 2.76", "Ru55": "N66 2.27, C67 2.32, 9 Ru at 2.62 to 2.76", "N66": "C65 1.48, Ru54 2.05, Ru50 2.05, Ru55 2.27", "C67": "H71 1.08, H72 1.08, H73 1.11, Ru55 2.32"}, "bader_charges_e": {"Ru54": 0.15, "Ru55": 0.16, "N66": -0.94, "C67": -0.09}, "work_function_eV": 4.33, "dipole_e_Å": 0.48, "other_bonds_since_the_reactants": "Ru50–N66 formed"}, {"state": "the path's end", "is": "a minimum", "energy_eV": -1.01, "lengths_Å": {"N66–C67": 3.2, "C67–Ru55": 2.2, "N66–Ru54": 2.0, "N66–Ru55": 2.03}, "bonded_neighbours_Å": {"Ru54": "N66 2.00, 9 Ru at 2.60 to 2.84", "Ru55": "N66 2.03, C67 2.20, 9 Ru at 2.61 to 2.84", "N66": "C65 1.46, Ru54 2.00, Ru50 2.00, Ru55 2.03", "C67": "H72 1.09, H73 1.14, H71 1.14, Ru55 2.20, Ru60 2.32, Ru56 2.33"}, "bader_charges_e": {"Ru54": 0.18, "Ru55": 0.34, "N66": -1.05, "C67": -0.38}, "work_function_eV": 4.34, "dipole_e_Å": 0.47, "other_bonds_since_the_reactants": "Ru50–N66, Ru56–C67 and Ru60–C67 formed"}]}, "structures": {"about": "Positions in Å of the reacting groups and the atoms that hold them, with the vacuum along +z. The slab is periodic in its plane, so two bonded atoms may be printed a cell apart. The minima and saddles are r²SCAN+rVV10's.", "the path's start": "Ru50 0.04 3.11 12.36; Ru54 2.65 3.11 12.37; Ru55 1.35 5.49 12.29; Ru56 -0.01 7.81 12.30; Ru60 2.70 7.81 12.30; C65 1.35 1.94 14.93; N66 1.34 3.11 14.05; C67 1.34 4.29 14.91; H71 2.24 4.32 15.54; H72 0.44 4.32 15.54; H73 1.34 5.25 14.35", "the saddle": "Ru50 -0.04 3.10 12.37; Ru54 2.73 3.10 12.38; Ru55 1.35 5.42 12.36; Ru56 -0.02 7.81 12.30; Ru60 2.71 7.81 12.30; C65 1.35 2.90 15.06; N66 1.34 3.65 13.79; C67 1.34 5.39 14.69; H71 2.26 5.21 15.24; H72 0.42 5.21 15.23; H73 1.34 6.43 14.29", "the path's end": "Ru50 -0.07 3.08 12.38; Ru54 2.76 3.08 12.38; Ru55 1.34 5.54 12.43; Ru56 0.00 7.78 12.32; Ru60 2.69 7.78 12.32; C65 1.35 3.75 15.01; N66 1.35 3.86 13.56; C67 1.35 7.02 14.05; H71 2.24 7.69 14.28; H72 1.35 6.31 14.88; H73 0.45 7.69 14.28"}, "run_times": ["search for the lowest product with the learned potential PET-MAD and D3(BJ), 2 runs (73 to 74 atoms): 237 to 337 s each on 16 vCPUs (AMD EPYC, Intel Xeon).", "first guesses at the step's saddles with the learned potential PET-MAD and D3(BJ), 2 runs (73 to 74 atoms): 249 to 368 s each on 16 vCPUs (AMD EPYC, Intel Xeon).", "relaxations with a learned potential, and not DFT, 2 runs (73 atoms): 14 to 22 s each on one shared H100.", "checks of the proposed structures with the learned potential PET-MAD and D3(BJ), 3 runs (73 to 74 atoms): 20 to 55 s each on 8 vCPUs (Intel Xeon).", "r²SCAN+rVV10 relaxation in our DFT code, with the learned potential PET-MAD choosing the steps, 10 runs (64 to 73 atoms): 63 to 511 s each on 16 vCPUs (AMD EPYC, Intel Xeon).", "r²SCAN+rVV10 single point in our DFT code, with a search for lower electronic states, 13 runs (64 to 73 atoms): 371 to 2,083 s each on 16 vCPUs (AMD EPYC, Intel Xeon).", "r²SCAN+rVV10 relaxation of a molecule in our DFT code, with the learned potential PET-MAD choosing the steps (10 atoms): 24 s on 8 vCPUs (AMD EPYC).", "r²SCAN+rVV10 single point of a molecule in our DFT code, with a search for lower electronic states (10 atoms): 20 s on 8 vCPUs (AMD EPYC).", "search for the step's paths with the learned potential PET-MAD and D3(BJ) (73 atoms): 1,521 s on 16 vCPUs (AMD EPYC).", "searches for saddles and their ends with a learned potential, and not DFT, 3 runs (73 atoms): 12 to 79 s each on one shared H100.", "turning groups about their bonds, with no energies: 2 s on 4 vCPUs (AMD EPYC).", "r²SCAN+rVV10 search for saddles and their ends in our DFT code, with the learned potential PET-MAD choosing the steps (73 atoms): 12,885 s on 16 vCPUs (AMD EPYC).", "rev-vdW-DF2 single point in our DFT code, with a search for lower electronic states, 2 runs (73 atoms): 297 to 300 s each on 16 vCPUs (AMD EPYC).", "RPBE single point in our DFT code, with a search for lower electronic states, 2 runs (73 atoms): 215 to 270 s each on 16 vCPUs (AMD EPYC).", "rev-vdW-DF2 single points on 2 structures in our DFT code, with a search for lower electronic states (73 atoms): 1,517 s on 16 vCPUs (Intel Xeon).", "RPBE single points on 2 structures in our DFT code, with a search for lower electronic states (73 atoms): 722 s on 16 vCPUs (AMD EPYC).", "r²SCAN+rVV10 force constants by finite differences in our DFT code, 3 runs (73 atoms): 1,507 to 1,556 s each on 16 vCPUs (AMD EPYC)."]}